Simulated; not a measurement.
{"material": "amorphous Zr₃₆Cu₂₉Y₂₄B₁₁", "family": "amorphous metals", "design": {"base": "Zr", "second": "Y", "second_percent": 24, "third": "Cu", "third_percent": 29, "fourth": "B", "fourth_percent": 11}, "nominal_atomic_percent": {"B": 11.0, "Cu": 29.0, "Y": 24.0, "Zr": 36.0}, "method": "One cell of this glass, which learned potentials quenched from the melt and DFT then relaxed. One cell's values scatter about the glass's. So fast a quench leaves more disorder than a real glass has, and the composition may really crystallise or unmix. VASP then calculated the cells in r²SCAN at one k-point, without spin. A cell counts as relaxed if no force is over 0.15 eV/Å. For the moduli, our DFT code relaxed the atoms of this cell further, to a tolerance of 0.01 eV/Å, in r²SCAN at one k-point, at VASP's volume and with spin treated as in VASP. Atoms moved by up to 1.22 Å, so the moduli are of a slightly different structure from the other values'. Our DFT code then relaxed the atoms again under each of six strains, at ±1%. A cell gives no moduli if an atom then moves by over 0.15 Å. One k-point is coarse for a metal, so a finer mesh could move the moduli either way. The moduli are Voigt's averages, an upper bound. Neighbours are counted within the mean of their solid-angle shells (but within 0.4 Å of the sum of their covalent radii for a pair of B or P with B, Si, P or Ge), and their means are over the atoms. The mean bond length averages each kind of bond's median. The formation energy is from the elements' crystals and molecules, whose runs had their own cutoff and k-meshes, with no correction.", "check_against_measurements": {"summary": "Against measurements on amorphous metals, this method's mean error, and its root-mean-square error in a change, were: density 3% high and 9% (31 cases); Young's modulus 9% low and 17% (58 cases, and 2 with no value). Over amorphous materials of all sorts, they were 1% high and 2% for 50 bond lengths, and 1% high and 13% for 53 coordination numbers. No formation energy or thermal conductivity was compared. Magnetisations were compared almost only for alloys rich in Fe, Co and Ni. The spins start parallel, so a dilute alloy can keep a moment here and really be no ferromagnet, as Co₄₅Y₅₅ did, with 0.12 T. Moduli for which DFT relaxed the atoms under strain, as here, weren't compared with measurements. In those that were, a learned potential proposed how the atoms shift, which relaxes them less fully, and so gives stiffer values. So this record's method is probably further below measured moduli, on average, than that comparison shows.", "properties": {"density": {"bar": "missed, with an error in a change of 9%, against a bar of 5.5% and 80% for predicting no change", "least_change_taken_as_resolved": "10%"}, "Young's modulus": {"bar": "unchecked", "least_change_taken_as_resolved": "22%"}}}, "atoms_in_the_cell": {"B": 11, "Cu": 29, "Y": 24, "Zr": 36}, "density_g_per_cm3": 6.134, "youngs_modulus_gpa": 49.722, "mean_coordination": 11.46, "mean_bond_length_angstrom": 3.021, "formation_energy_ev_per_atom": -0.064, "bulk_modulus_gpa": 80.083, "shear_modulus_gpa": 17.802, "failures": [], "structure_from_the_learned_potential": {"cubic_cell_side_angstrom": 12.647, "positions_angstrom": {"B": [[8.288, 0.22, 6.406], [4.658, 8.189, 11.258], [12.051, 0.484, 5.841], [11.139, 5.391, 0.788], [4.273, 6.786, 10.3], [1.665, 8.043, 6.34], [1.504, 5.967, 1.361], [11.035, 6.094, 8.789], [7.363, 3.725, 8.523], [2.332, 8.476, 4.833], [8.326, 11.252, 5.772]], "Cu": [[3.372, 11.881, 6.551], [2.804, 8.372, 10.214], [5.634, 4.834, 3.674], [8.009, 3.271, 3.165], [9.427, 5.211, 1.997], [4.516, 10.234, 10.832], [1.279, 3.826, 4.687], [3.113, 0.766, 8.332], [4.484, 4.46, 12.386], [4.004, 3.599, 5.02], [12.647, 9.439, 2.429], [7.635, 1.413, 1.081], [0.619, 3.565, 9.867], [4.449, 1.576, 6.263], [12.436, 2.54, 6.154], [3.622, 12.501, 10.613], [12.077, 11.157, 10.082], [4.943, 11.172, 8.496], [10.836, 0.044, 1.522], [3.119, 2.715, 0.757], [11.12, 2.356, 10.681], [2.828, 5.039, 10.418], [8.049, 8.228, 8.036], [5.452, 2.191, 12.454], [11.667, 1.167, 3.907], [0.356, 8.955, 10.597], [5.062, 6.327, 1.582], [8.519, 1.061, 8.362], [10.13, 1.305, 6.007]], "Y": [[7.99, 6.157, 4.175], [10.598, 11.675, 7.571], [5.76, 1.391, 8.782], [2.022, 1.115, 4.932], [3.596, 10.7, 3.666], [6.312, 12.213, 11.716], [5.387, 1.826, 3.071], [2.695, 3.512, 7.614], [5.815, 5.9, 6.699], [10.345, 2.738, 1.108], [7.234, 2.78, 6.027], [1.999, 10.067, 12.504], [7.953, 2.972, 10.922], [0.303, 1.093, 8.429], [0.802, 10.644, 5.666], [10.195, 3.439, 8.144], [3.488, 0.117, 0.846], [10.506, 3.785, 4.577], [2.101, 10.771, 9.019], [10.25, 8.11, 2.673], [0.405, 0.676, 11.94], [10.224, 8.523, 9.828], [10.572, 11.236, 4.037], [9.68, 12.511, 10.98]], "Zr": [[7.365, 9.238, 11.316], [12.51, 7.307, 0.315], [8.478, 0.701, 3.861], [4.99, 9.262, 0.812], [6.298, 6.566, 11.717], [2.649, 6.088, 5.199], [8.26, 5.863, 9.329], [5.361, 4.625, 9.58], [7.098, 10.622, 3.377], [6.87, 9.036, 5.813], [9.347, 6.985, 12.565], [6.018, 12.142, 5.785], [9.996, 6.475, 6.727], [11.283, 10.157, 0.047], [12.442, 7.725, 4.843], [3.119, 4.672, 2.485], [12.449, 8.31, 7.796], [3.176, 2.462, 10.76], [0.124, 5.391, 6.933], [9.743, 9.148, 6.08], [7.313, 7.966, 1.69], [0.481, 6.36, 10.032], [4.886, 7.689, 3.838], [2.841, 6.709, 8.189], [8.663, 11.008, 1.152], [0.605, 11.943, 2.297], [7.616, 11.003, 8.232], [0.751, 4.233, 12.598], [10.767, 4.935, 11.071], [2.152, 7.874, 2.541], [6.827, 4.352, 1.17], [3.043, 6.74, 12.451], [3.854, 9.135, 6.57], [5.552, 8.349, 8.986], [0.88, 2.269, 2.206], [12.527, 5.331, 2.825]]}}, "structure_relaxed_by_dft": {"cubic_cell_side_angstrom": 12.594, "positions_angstrom": {"B": [[8.235, 0.241, 6.404], [4.775, 8.096, 11.237], [12.004, 0.475, 5.804], [11.103, 5.427, 0.788], [4.402, 6.659, 10.261], [1.82, 8.349, 6.414], [1.562, 5.937, 1.35], [10.952, 6.05, 8.742], [7.486, 3.417, 8.619], [2.438, 8.571, 4.857], [8.298, 11.264, 5.675]], "Cu": [[3.335, 11.902, 6.507], [2.861, 8.323, 10.311], [5.622, 4.778, 3.717], [7.955, 3.322, 3.229], [9.362, 5.185, 1.965], [4.542, 10.14, 10.789], [1.273, 3.902, 4.732], [3.13, 0.719, 8.391], [4.549, 4.457, 12.315], [3.954, 3.665, 5.068], [0.054, 9.343, 2.42], [7.678, 1.319, 1.194], [0.613, 3.467, 9.87], [4.447, 1.675, 6.339], [12.364, 2.546, 6.109], [3.418, 12.299, 10.652], [11.983, 11.018, 9.954], [4.868, 11.112, 8.539], [10.676, 0.161, 1.489], [3.139, 2.782, 0.819], [11.043, 2.301, 10.628], [2.818, 4.933, 10.372], [7.745, 7.795, 7.417], [5.455, 2.222, 12.416], [11.553, 1.028, 3.899], [0.282, 8.832, 10.566], [5.106, 6.323, 1.587], [8.45, 1.122, 8.269], [10.107, 1.29, 6.045]], "Y": [[7.949, 6.154, 4.175], [10.521, 11.572, 7.508], [5.808, 1.241, 8.878], [2.027, 1.21, 4.899], [3.582, 10.725, 3.634], [6.048, 12.168, 12.108], [5.39, 1.796, 3.056], [2.718, 3.517, 7.693], [5.653, 5.93, 6.606], [10.377, 2.81, 1.055], [7.19, 2.861, 6.091], [1.943, 10.086, 12.388], [7.941, 2.91, 11.051], [0.33, 0.995, 8.323], [0.77, 10.709, 5.555], [10.193, 3.348, 8.102], [3.211, 0.169, 0.987], [10.481, 3.742, 4.483], [2.085, 10.555, 8.812], [10.293, 7.951, 2.713], [0.327, 0.69, 11.869], [9.984, 8.413, 9.624], [10.329, 11.046, 3.909], [9.514, 12.391, 10.854]], "Zr": [[7.358, 9.322, 11.362], [12.539, 7.334, 0.31], [8.495, 0.841, 3.937], [4.852, 9.144, 0.817], [6.452, 6.506, 11.673], [2.611, 6.17, 5.319], [8.178, 5.685, 9.088], [5.408, 4.509, 9.57], [6.788, 11.144, 2.983], [6.936, 9.188, 5.298], [9.402, 7.097, 12.562], [5.973, 12.162, 5.757], [10.056, 6.358, 6.597], [11.165, 9.991, 12.569], [12.512, 7.708, 4.872], [3.116, 4.701, 2.579], [12.402, 8.246, 7.735], [3.211, 2.35, 10.757], [0.101, 5.251, 7.05], [9.705, 9.087, 6.087], [7.31, 8.187, 1.762], [0.498, 6.284, 9.994], [4.846, 7.669, 3.814], [2.841, 6.787, 8.225], [8.706, 11.076, 1.002], [0.387, 11.865, 2.188], [7.525, 10.776, 8.012], [0.827, 4.158, 12.55], [10.735, 4.918, 10.983], [2.2, 7.829, 2.583], [6.797, 4.367, 1.256], [3.074, 6.634, 12.376], [4.104, 9.205, 6.5], [5.661, 8.271, 8.974], [0.785, 2.282, 2.264], [12.523, 5.343, 2.825]]}}, "run_times": ["tight r²SCAN relaxation in our DFT code, 6 runs (100 atoms): 48 to 170 s each on 16 vCPUs (AMD EPYC, Intel Xeon).", "r²SCAN relaxations in our DFT code at a strain of each sign, 21 runs (100 atoms): 81 to 210 s each on 16 vCPUs (AMD EPYC, Intel Xeon)."]}